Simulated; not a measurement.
{"series": "Exchange of hydroxide, oxide or water for C₂H₂O₄, to give Mo(VI) with n × oxalate, at a net charge of 0", "what_changes": "the number of ligands, n", "about": "These values are gathered from the members' own records, and the series may have further members that aren't given here. A pair of members is compared in the methods that have both. The methods disagree on it if two put it in opposite orders, each by more than any stated margin, and it's otherwise too close to tell if one is within that margin. Signs are counted likewise. A percentage is null where the mean size is within the margin. Agreement between methods doesn't show that they're right.", "quantities": [{"quantity": "log₁₀ K of exchange, with 12 outer waters", "methods_and_checks": ["Single points in def2-TZVPD and SMD water, with any CCSD(T) in a local approximation (DLPNO) and near its basis limit, on B3LYP-D4's structures and vibrations of the lowest forms that a learned potential proposed, at 25 °C. Any CCSD(T) has ωB97M-V's outer waters. All methods share their arrangements, which scatter by about 6 kJ/mol a solute, so small differences between members may be chance. We found too few measured constants of this sort to check it. As a rough guide, this is the check of our binding constants. Against 553 binding constants that were measured, or follow from measured constants, ωB97M-V's values with 12 outer waters were 2.5 powers of ten off on average (50% of their mean size), with a mean error of +1.8.", {"for": ["n = 1", "n = 2"], "about": "The local approximation can err more for a metal's oxo ions than for other species. On seven such reactions it was within 0.04 eV of canonical CCSD(T) for four, and off by 1.0, 2.2 and 2.3 powers of ten for the rest, the last being for HMnO₄'s pKa with no outer waters, which it puts at −2.0 against the canonical −4.3 (about 50% off)."}], "members": [{"member": "n = 1", "note": "[MoO₂(OH)₂(H₂O)] + C₂H₂O₄ ⇌ [MoO₂(C₂O₄)(H₂O)₂] + H₂O.", "ωB97M-V": 5.1, "PBE0-D3(BJ)": 4.8, "r²SCAN-D4": 4.7}, {"member": "n = 2", "note": "[MoO₂(C₂O₄)(H₂O)₂] + C₂H₂O₄ ⇌ [MoO₂(C₂HO₄)₂(H₂O)] + H₂O.", "ωB97M-V": -3.7, "PBE0-D3(BJ)": -5.1, "r²SCAN-D4": -5.0}, {"member": "n = 3", "note": "[MoO₂(C₂HO₄)₂(H₂O)] + C₂H₂O₄ ⇌ [MoO₂(C₂HO₄)₂(C₂H₂O₄)] + H₂O.", "ωB97M-V": -6.5, "PBE0-D3(BJ)": -6.7, "r²SCAN-D4": -7.2}]}, {"quantity": "log₁₀ K of exchange, with no outer waters", "methods_and_checks": ["Single points in def2-TZVPD and SMD water, with any CCSD(T) in a local approximation (DLPNO) and near its basis limit, on B3LYP-D4's structures and vibrations of the lowest forms that a learned potential proposed, at 25 °C. Each species' form was chosen by ωB97M-V, allowing for outer waters, and so needn't be its lowest without them, or in another method. We found too few measured constants of this sort to check it. As a rough guide, this is the check of our binding constants. Against 553 binding constants that were measured, or follow from measured constants, ωB97M-V's values with no outer waters were 9.3 powers of ten off on average (185% of their mean size), with a mean error of +9.3.", {"for": ["n = 1", "n = 2"], "about": "The local approximation can err more for a metal's oxo ions than for other species. On seven such reactions it was within 0.04 eV of canonical CCSD(T) for four, and off by 1.0, 2.2 and 2.3 powers of ten for the rest, the last being for HMnO₄'s pKa with no outer waters, which it puts at −2.0 against the canonical −4.3 (about 50% off)."}], "members": [{"member": "n = 1", "note": "[MoO₂(OH)₂(H₂O)] + C₂H₂O₄ ⇌ [MoO₂(C₂O₄)(H₂O)₂] + H₂O.", "ωB97M-V": 1.4, "PBE0-D3(BJ)": 0.5, "r²SCAN-D4": 1.1, "LC-ωPBE-D3(BJ)": 1.8}, {"member": "n = 2", "note": "[MoO₂(C₂O₄)(H₂O)₂] + C₂H₂O₄ ⇌ [MoO₂(C₂HO₄)₂(H₂O)] + H₂O.", "ωB97M-V": -1.7, "PBE0-D3(BJ)": -1.4, "r²SCAN-D4": -1.5, "LC-ωPBE-D3(BJ)": -1.6, "CCSD(T)": -1.9}, {"member": "n = 3", "note": "[MoO₂(C₂HO₄)₂(H₂O)] + C₂H₂O₄ ⇌ [MoO₂(C₂HO₄)₂(C₂H₂O₄)] + H₂O.", "ωB97M-V": -3.6, "r²SCAN-D4": -4.0, "LC-ωPBE-D3(BJ)": -3.8}]}, {"quantity": "the product's shortest bond from the centre to that ligand, in Å", "methods_and_checks": ["B3LYP-D4 in C-PCM water, with no outer waters. Each species' form was chosen by ωB97M-V, allowing for outer waters, and so needn't be its lowest without them, or in another method."], "members": [{"member": "n = 1", "note": "In [MoO₂(C₂O₄)(H₂O)₂].", "B3LYP-D4": 1.998}, {"member": "n = 2", "note": "In [MoO₂(C₂HO₄)₂(H₂O)].", "B3LYP-D4": 1.994}, {"member": "n = 3", "note": "In [MoO₂(C₂HO₄)₂(C₂H₂O₄)].", "B3LYP-D4": 1.962}]}]}